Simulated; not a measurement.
{"series": "Core levels after adsorption of the C2 hydrocarbons on bare C54-TiSi₂(001)", "what_changes": "the order of the C–C bond", "about": "These values are gathered from the members' own records, and the series may have further members that aren't given here. A pair of members is compared in the methods that have both. The methods disagree on it if two put it in opposite orders, each by more than any stated margin, and it's otherwise too close to tell if one is within that margin. Signs are counted likewise. A percentage is null where the mean size is within the margin. Agreement between methods doesn't show that they're right.", "quantities": [{"quantity": "C 1s binding energy from the Fermi level, in eV", "methods_and_checks": ["Plane-wave PAW DFT in VASP 6.6.1, as the difference of total energies with and without a core hole, corrected on a surface for the hole's periodic images. Each functional takes the same structure, which r²SCAN+rVV10 in our DFT code relaxed, mostly from a learned potential's proposal. Each element's binding energies are tied to one measured line, so the functionals' agreement on their size shows little, and it's their changes between members that test them. The runs have a frozen core, and on our test molecules r²SCAN's 2p shifts of Al, Si, P and S were on average 6 to 7% larger than all-electron PySCF's, by up to 0.6 eV, and some metals' were off by as large a share or more. A small shift whose initial- and final-state parts nearly cancel can be off by a larger one. A member with unlike atoms of an element gives the sort that its note names. Unless the quantity names an element, that atom can be of another element from one member to the next, as the one that binds comes first. Outside metals each face has its own zero, its vacuum level, so a change of binding energy between faces includes that of their potentials, and spectra wouldn't show it as it stands. Members can differ in their site and coverage, and their own records have the known errors."], "members": [{"member": "C2H6", "note": "1s of C in C2H6, bonded to 3 H and C, and to Ti of the surface; its sort is unchecked against measurements", "r²SCAN": 285.39, "RPBE": 285.34, "PBEsol": 285.29}, {"member": "C2H4", "note": "1s of C in C2H4, bonded to 2 H and C, and to Si and Ti of the surface; its sort is unchecked against measurements", "r²SCAN": 284.44, "RPBE": 284.44, "PBEsol": 284.52}, {"member": "C2H2", "note": "1s of C in C2H2, bonded to H and C, and to Si and Ti of the surface; its sort is unchecked against measurements", "r²SCAN": 283.04, "RPBE": 283.08, "PBEsol": 283.22}], "agreement": {"margin": 0.1, "all methods": {"on_each_member's_sign": {"agree": 3, "disagree": 0}, "on_each_pair's_order": {"agree": 3, "disagree": 0}}, "RPBE against r²SCAN": {"on_each_member's_sign": {"agree": 3, "disagree": 0}, "on_each_pair's_order": {"agree": 3, "disagree": 0}, "mean_difference": -0.00333, "mean_absolute_difference_as_percent_of_the_mean_size": 0.0, "mean_absolute_difference_in_changes_between_members_as_percent_of_their_mean_size": 3.8}, "PBEsol against r²SCAN": {"on_each_member's_sign": {"agree": 3, "disagree": 0}, "on_each_pair's_order": {"agree": 3, "disagree": 0}, "mean_difference": 0.0533, "mean_absolute_difference_as_percent_of_the_mean_size": 0.0, "mean_absolute_difference_in_changes_between_members_as_percent_of_their_mean_size": 11.9}}}, {"quantity": "shift of the named atom's line from the free molecule's, in eV", "methods_and_checks": ["Plane-wave PAW DFT in VASP 6.6.1, as the difference of total energies with and without a core hole, corrected on a surface for the hole's periodic images. Each functional takes the same structure, which r²SCAN+rVV10 in our DFT code relaxed, mostly from a learned potential's proposal. Each element's binding energies are tied to one measured line, so the functionals' agreement on their size shows little, and it's their changes between members that test them. The runs have a frozen core, and on our test molecules r²SCAN's 2p shifts of Al, Si, P and S were on average 6 to 7% larger than all-electron PySCF's, by up to 0.6 eV, and some metals' were off by as large a share or more. A small shift whose initial- and final-state parts nearly cancel can be off by a larger one. A member with unlike atoms of an element gives the sort that its note names. Unless the quantity names an element, that atom can be of another element from one member to the next, as the one that binds comes first. Outside metals each face has its own zero, its vacuum level, so a change of binding energy between faces includes that of their potentials, and spectra wouldn't show it as it stands. Members can differ in their site and coverage, and their own records have the known errors."], "members": [{"member": "C2H6", "note": "1s of C in C2H6, bonded to 3 H and C, and to Ti of the surface; counted from free C2H6's C bonded to 3 H and C; its sort is unchecked against measurements", "r²SCAN": -1.58, "RPBE": -1.71, "PBEsol": -1.63}, {"member": "C2H4", "note": "1s of C in C2H4, bonded to 2 H and C, and to Si and Ti of the surface; counted from free C2H4's C bonded to 2 H and C; its sort is unchecked against measurements", "r²SCAN": -2.63, "RPBE": -2.71, "PBEsol": -2.57}, {"member": "C2H2", "note": "1s of C in C2H2, bonded to H and C, and to Si and Ti of the surface; counted from free C2H2's C bonded to H and C; its sort is unchecked against measurements", "r²SCAN": -4.56, "RPBE": -4.55, "PBEsol": -4.4}], "agreement": {"margin": 0.1, "all methods": {"on_each_member's_sign": {"agree": 3, "disagree": 0}, "on_each_pair's_order": {"agree": 3, "disagree": 0}}, "RPBE against r²SCAN": {"on_each_member's_sign": {"agree": 3, "disagree": 0}, "on_each_pair's_order": {"agree": 3, "disagree": 0}, "mean_difference": -0.0667, "mean_absolute_difference_as_percent_of_the_mean_size": 2.5, "mean_absolute_difference_in_changes_between_members_as_percent_of_their_mean_size": 4.7}, "PBEsol against r²SCAN": {"on_each_member's_sign": {"agree": 3, "disagree": 0}, "on_each_pair's_order": {"agree": 3, "disagree": 0}, "mean_difference": 0.0567, "mean_absolute_difference_as_percent_of_the_mean_size": 3.1, "mean_absolute_difference_in_changes_between_members_as_percent_of_their_mean_size": 7.0}}}, {"quantity": "shift from the substrate's own line, of a surface atom that the species has changed, in eV", "methods_and_checks": ["Plane-wave PAW DFT in VASP 6.6.1, as the difference of total energies with and without a core hole, corrected on a surface for the hole's periodic images. Each functional takes the same structure, which r²SCAN+rVV10 in our DFT code relaxed, mostly from a learned potential's proposal. Each element's binding energies are tied to one measured line, so the functionals' agreement on their size shows little, and it's their changes between members that test them. The runs have a frozen core, and on our test molecules r²SCAN's 2p shifts of Al, Si, P and S were on average 6 to 7% larger than all-electron PySCF's, by up to 0.6 eV, and some metals' were off by as large a share or more. A small shift whose initial- and final-state parts nearly cancel can be off by a larger one. A member with unlike atoms of an element gives the sort that its note names. Unless the quantity names an element, that atom can be of another element from one member to the next, as the one that binds comes first. Outside metals each face has its own zero, its vacuum level, so a change of binding energy between faces includes that of their potentials, and spectra wouldn't show it as it stands. Members can differ in their site and coverage, and their own records have the known errors."], "members": [{"member": "C2H6", "note": "2p3/2 of surface Ti bonded to 8 Si, and to C of the species; its sort is unchecked against measurements", "r²SCAN": 0.54, "RPBE": 0.49, "PBEsol": 0.5}, {"member": "C2H4", "note": "2p3/2 of surface Ti bonded to 8 Si, and to C of the species; its sort is unchecked against measurements", "r²SCAN": 0.39, "RPBE": 0.36, "PBEsol": 0.36}, {"member": "C2H2", "note": "2p3/2 of surface Ti bonded to 8 Si, and to 2 C of the species; its sort is unchecked against measurements", "r²SCAN": 0.34, "RPBE": 0.31, "PBEsol": 0.32}], "agreement": {"margin": 0.1, "all methods": {"on_each_member's_sign": {"agree": 3, "disagree": 0}, "on_each_pair's_order": {"agree": 2, "disagree": 0, "too_close_to_tell": 1}}, "RPBE against r²SCAN": {"on_each_member's_sign": {"agree": 3, "disagree": 0}, "on_each_pair's_order": {"agree": 2, "disagree": 0, "too_close_to_tell": 1}, "mean_difference": -0.0367, "mean_absolute_difference_as_percent_of_the_mean_size": 8.7, "mean_absolute_difference_in_changes_between_members_as_percent_of_their_mean_size": 10.0}, "PBEsol against r²SCAN": {"on_each_member's_sign": {"agree": 3, "disagree": 0}, "on_each_pair's_order": {"agree": 2, "disagree": 0, "too_close_to_tell": 1}, "mean_difference": -0.03, "mean_absolute_difference_as_percent_of_the_mean_size": 7.1, "mean_absolute_difference_in_changes_between_members_as_percent_of_their_mean_size": 10.0}}}]}